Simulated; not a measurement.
{"material": "amorphous Si₅₀Ca₂₉B₂₁ oxynitride with 13% N", "nominal_atomic_percent": {"B": 8.38, "Ca": 11.57, "N": 7.81, "O": 52.3, "Si": 19.94}, "how_its_cells_were_made": "The learned potential PET-MAD-S 1.6 cooled 6 melts of about 99 atoms (starting temperature 3900 to 4400 K) at 110 to 120 K/ps, with its pressure corrected to DFT's, to 45% of their starting temperature, and then to 300 K in a few ps. VASP, in r²SCAN+rVV10 without spin, then relaxed each glass's atoms and volume at 0 K. Springs kept the hot anions from pairing. So fast a quench leaves more disorder than a real glass has, and the composition may really crystallise or unmix.", "caution": "Some of these results are doubtful; see the notes after them.", "cell": "Number 6 of 6. One cell's values scatter about the glass's.", "atoms_in_the_cell": {"B": 9, "Ca": 11, "N": 7, "O": 52, "Si": 19}, "structure": {"method": "A learned potential's quench, last relaxed in r²SCAN+rVV10 by our DFT code.", "cubic_cell_side_angstrom": 10.968, "positions_angstrom": {"B": [[1.07, 7.32, 0.23], [9.32, 0.6, 4.45], [8.39, 7.01, 9.28], [6.6, 3.09, 8.83], [6.96, 2.17, 4.17], [5.18, 7.33, 0.73], [7.26, 6.29, 1.71], [2.35, 0.75, 6.18], [10.89, 10.65, 5.96]], "Ca": [[8.27, 1.58, 7.25], [8.93, 10.63, 10.37], [4.9, 1.37, 5.83], [5.0, 1.19, 1.01], [8.44, 8.86, 5.64], [2.28, 8.97, 6.51], [2.26, 2.48, 3.39], [7.44, 9.87, 2.34], [9.11, 4.7, 4.85], [3.03, 6.31, 8.84], [10.8, 4.83, 0.44]], "N": [[6.49, 6.9, 0.78], [7.32, 6.08, 5.56], [3.21, 4.07, 7.88], [4.72, 6.48, 4.34], [5.81, 2.85, 7.78], [8.01, 6.01, 8.33], [7.57, 3.23, 9.7]], "O": [[4.34, 7.62, 1.82], [0.48, 1.86, 1.98], [0.77, 4.62, 2.51], [3.33, 0.09, 6.77], [10.24, 4.15, 9.04], [9.09, 2.84, 1.12], [1.29, 0.24, 10.95], [10.95, 7.2, 1.12], [3.56, 0.71, 3.97], [10.21, 5.98, 7.06], [5.17, 10.37, 2.3], [5.72, 9.65, 9.21], [6.46, 7.97, 7.21], [0.31, 6.02, 4.71], [4.77, 3.94, 5.63], [8.67, 6.28, 1.76], [8.85, 3.75, 6.84], [9.48, 1.74, 3.63], [8.04, 8.35, 9.21], [2.88, 2.1, 1.14], [1.84, 6.76, 6.85], [3.66, 8.97, 4.05], [1.04, 2.3, 8.06], [2.6, 4.69, 4.33], [2.45, 2.15, 5.94], [6.99, 8.12, 3.82], [3.36, 8.56, 8.42], [9.32, 6.68, 10.25], [9.94, 0.71, 5.72], [4.71, 4.05, 3.07], [4.54, 7.59, 10.45], [3.67, 10.14, 10.64], [10.63, 9.39, 6.27], [1.57, 8.6, 0.06], [7.43, 3.5, 3.98], [6.77, 5.56, 2.9], [1.49, 6.25, 10.54], [1.25, 0.06, 5.7], [9.44, 0.23, 1.44], [8.75, 10.43, 4.09], [2.25, 6.93, 3.16], [7.67, 10.3, 7.51], [2.52, 10.17, 2.05], [9.77, 1.4, 9.1], [6.11, 1.99, 3.09], [5.38, 5.62, 7.6], [0.69, 2.77, 10.57], [7.14, 1.09, 0.32], [6.59, 3.59, 1.17], [8.77, 8.85, 0.82], [0.93, 4.21, 6.38], [7.09, 1.43, 5.25]], "Si": [[4.29, 8.99, 9.63], [0.69, 5.82, 6.33], [1.43, 1.73, 0.63], [6.92, 9.12, 8.27], [1.42, 5.6, 3.56], [1.99, 3.24, 7.14], [9.81, 1.61, 2.02], [3.77, 7.5, 3.31], [4.21, 4.86, 4.41], [6.47, 6.67, 4.24], [6.3, 3.76, 2.75], [6.79, 6.34, 7.13], [9.27, 4.88, 7.89], [9.36, 7.41, 0.77], [3.8, 10.34, 3.11], [10.84, 2.58, 9.13], [4.77, 4.11, 7.31], [2.25, 9.98, 0.48], [7.63, 2.63, 0.29]]}}, "density": {"method": "The volume that VASP's r²SCAN+rVV10 gave after the learned potential's quench.", "known_error": "It was 4% from the measured density (root mean square) in 45 oxide glasses and dense films.", "g_per_cm3": 2.52}, "thermal_conductivity": {"method": "Calculated by the harmonic theory of Allen and Feldman, in r²SCAN+rVV10 without spin, by our plane-wave PAW DFT code. That relaxed the cell's atoms again at its volume, to 0.003 eV/Å, and found its force constants by perturbation theory, at 500 eV and Γ. They were interpolated to 4×4×4 wavevectors, with the long-ranged forces of the Born charges. A mode's diffusivity sums its couplings to the others by the heat flux, and we gave that sum's delta function a Gaussian's standard deviation of 1.5 meV, which is four spacings of the lower half of the modes. The modes have Bose–Einstein statistics, and the structure is frozen at every temperature. Anharmonicity, the long free paths of sound waves, any electrons' heat and a film's interfaces are left out.", "known_error": "It usually reads low, and it failed its check on films. For about 55 bulk oxide glasses at room temperature, it gave a median 0.8 of the measured value, and 0.65 to 1.1 for eight in ten. About a quarter of those were measured as diffusivities, which we multiplied by our own heat capacities. For 19 oxide and nitride films the median was 0.8 too, but that range was 0.5 to 1.6, and it predicted the changes between one laboratory's films no better than assuming none. In–Zn and In–Ga–Zn oxides read 0.45 to 0.75, and no oxide of Hf or Zr could be checked. Other temperatures are nearly unchecked, and the cold values can be much lower still, as Si₃N₄'s was at 100 K.", "at_300_k_w_per_m_k": 0.743, "along_x_y_and_z_at_300_k_w_per_m_k": [0.807, 0.72, 0.704], "by_temperature_w_per_m_k": {"100 K": 0.393, "150 K": 0.533, "200 K": 0.627, "250 K": 0.694, "300 K": 0.743, "400 K": 0.811, "500 K": 0.854, "600 K": 0.881}}, "dielectric_response": {"method": "Perturbation theory in r²SCAN+rVV10 by our DFT code, on a shifted 2×2×2 mesh, with the ions' part from the harmonic modes at Γ. One soft mode can dominate that part in a cell.", "known_error": "These weren't themselves checked against measurements. In 356 oxide cells both constants were a median 2% above those of a method in VASP, whose static constant erred by about 25% against measured oxides. That one was 1.6 to 1.8 times too high for five of nine films with much La or Zr, and only 0.4 to 0.6 of the four highest measured constants, those of Nb₂O₅, SrTa₂O₆, LaLuO₃ and a bismuth borate.", "electronic_dielectric_constant": 2.6, "static_dielectric_constant": 7.46, "mean_born_charges_e": {"B": 2.07, "Ca": 2.38, "N": -2.0, "O": -1.74, "Si": 3.14}}, "notes_on_the_results": {"caution": ["In this cell, as last relaxed in r²SCAN+rVV10 by our DFT code, boron has only two neighbours within 2 Å at 1 of 9 sites. The learned potential's fast quench often leaves such atoms, which a real glass needn't have. In r²SCAN+rVV10, cells with them typically have a harmonic mode at 1,800 to 2,100 cm⁻¹, which cells without them lack."]}, "run_times": ["r²SCAN+rVV10 relaxation, perturbation theory with a field and Allen–Feldman sums in our DFT code (98 atoms): 348 s on 16 vCPUs (AMD EPYC)."]}